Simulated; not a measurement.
{"formula": "Li4GdOsO6", "space_group": "C2", "property": "Mössbauer parameters", "of": {"nucleus": "189Os"}, "method": {"name": "r²SCAN", "program": "dft", "known_error": "These runs use the DFT code's usual PAW data, as the ground state did."}, "notes": ["The parameters are for atoms at rest. Velocities are for the γ ray of 36.2 keV. The coupling is eQVzz, for the ground level's tabulated quadrupole moment Q of +860 mb (Stone, IAEA, INDC(NDS)-0833, 2021).", "The hyperfine field rests on the calculated magnetic order, leaves out its orbital and dipolar parts, which can be as large, and isn't given as a value. It has hardly been tested at this nucleus, and may be several times off.", "The isomer shift is against a source of ¹⁸⁹Ir, from the density at the nucleus by a straight line that is fitted to the measured shifts of 5 sites. So few sites, none of them in an alloy, make the known error itself unsure, and three of them are complex ions, which we calculated in salts of our own choice. We haven't compared this nucleus's calculated couplings with measured ones.", "Spin–orbit coupling is left out, which can move the gradients at and beside Gd and Os. In our tests it moved some heavy elements' by next to nothing, and Bi's in Bi₂Se₃ by over half.", "The gradients are those of the magnetic state, whose order, uneven filling of the orbitals or slight distortion can give a site a gradient or an asymmetry that the structure's symmetry forbids.", "The gradient at Os depends on how its open d shell is filled, which spin–orbit coupling, left out here, can change. In our tests on four salts of Fe with nearly degenerate d orbitals, the splittings were mostly 1.6 to 3 times too large.", "Where the asymmetry is near 1, the signs and Vzz's axis say little.", "The remaining notes are on the crystal's structure and ground state.", "With spin–orbit coupling a gap in r²SCAN is usually too narrow, so it needn't be nearer the real one than the gap without.", "The magnetic orders were compared without spin–orbit coupling, which is strong on Os, and can change which is lowest.", "r²SCAN can choose the wrong magnetic order, or give one to a crystal that really has none."], "caution": "The crystal's structure or ground state is in some doubt; see the notes after the results.", "values": {"sites": {"Os": {"isomer_shift_mm_per_s": -0.07, "quadrupole_coupling_mm_per_s": -1.97, "Vzz_1e21_V_per_m2": -2.76, "asymmetry": 0.88, "Vzz_axis": "at 53° to its shortest bond (to O)", "contact_hyperfine_field_T": null}}}, "structure": {"cell": {"a": 5.332, "b": 9.603, "c": 5.162, "beta": 106.98}, "sites": [["Li", "2a", 0, 0, 0], ["Li", "2a", 0, 0.2711, 0], ["Li", "2a", 0, 0.6744, 0], ["Li", "2b", 0, 0.8041, 0.5], ["Gd", "2b", 0, 0.4706, 0.5], ["Os", "2b", 0, 0.1406, 0.5], ["O", "4c", 0.2062, -0.0065, 0.7357], ["O", "4c", 0.2355, 0.145, 0.2647], ["O", "4c", 0.2229, 0.2864, 0.7349]], "relaxed_in": "r²SCAN", "starting_structure": "a calculated one from the Open Quantum Materials Database"}, "ground_state": {"method": "r²SCAN", "program": "dft", "energy_above_hull_meV_per_atom": 40, "magnetic_order": "antiferromagnetic", "kind_of_order_is_decided_in_this_method": false}, "notes_on_the_results": {"notes": ["At Os the calculation gives a contact hyperfine field of size 100.6 T.", "By Löwdin's projections in the DFT code, Os's d orbitals hold 5.78 electrons, and dxy + dx²−y² − (dxz + dyz)/2 − dz² is 0.00, with z along the axis of Vzz. These counts move charge from anions to cations, so they compare only between sites with like neighbours, and to about 0.03 electron. A positive imbalance makes Vzz more positive, but uneven p orbitals, which aren't counted, often outweigh it.", "The remaining notes are on the crystal's structure and ground state.", "Without a U, the gap in r²SCAN of a compound with moments on an open d shell can be several times too narrow."]}, "run_times": {"this_property": ["r²SCAN single point with electric field gradients (24 atoms, 144 k-points, spin-polarised): 1.8 min on 4 vCPUs (Intel Xeon).", "r²SCAN single point (24 atoms, 144 k-points, spin-polarised): 1.8 min on 16 vCPUs (Intel Xeon).", "Together these used 35 vCPU-minutes."]}}